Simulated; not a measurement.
{"formula": "K2HgSnSe4", "space_group": "I-42m", "property": "piezoelectric response", "method": {"name": "r²SCAN+rVV10, from the Berry phases and stresses of strained cells, the Born charges and the vibrations at Γ, at 0 K, with the response to a field in r²SCAN", "program": "dft", "known_error": "In our tests of r²SCAN on three crystals like wurtzite, d₃₃ was 2 to 20% from the measured one, and a soft crystal's coefficients, or those whose electrons' and atoms' parts largely cancel, can be much further off."}, "notes": ["The coefficients are the independent ones of one domain, in Voigt's notation, with x along a and y in the plane of a and b. e is for a held strain, and d for a free crystal. Both change sign in the inverted crystal.", "The values leave out spin–orbit coupling.", "The remaining notes are on the crystal's structure and ground state.", "The gap in r²SCAN+rVV10 is typically 20 to 30% too narrow, by our tests."], "values": {"largest_longitudinal_e_C_per_m2": 0.14, "largest_longitudinal_d_pC_per_N": 5.4, "largest_shear_d_pC_per_N": 11.6, "size_of_hydrostatic_d_pC_per_N": 0.0, "largest_longitudinal_g_mV_m_per_N": 58.3, "largest_thickness_coupling_k2_percent": 0.5, "largest_shear_thickness_coupling_k2_percent": 2.0, "largest_clamped_film_e31f_C_per_m2": 0.19, "largest_harvesting_figure_GPa": 0.39, "e_C_per_m2": {"e14": 0.14, "e36": 0.07}, "d_pC_per_N": {"d14": 11.6, "d36": 5.1}, "elastic_constants_GPa": {"C11": 44.5, "C12": 14.6, "C13": 11.8, "C33": 71.4, "C44": 12.1, "C66": 13.7}}, "structure": {"cell": {"a": 8.007, "c": 6.994}, "sites": [["K", "4c", 0, 0.5, 0], ["Hg", "2a", 0, 0, 0], ["Sn", "2b", 0, 0, 0.5], ["Se", "8i", 0.1743, 0.1743, 0.2685]], "relaxed_in": "r²SCAN+rVV10", "starting_structure": "a measured one from the Crystallography Open Database"}, "ground_state": {"method": "r²SCAN+rVV10", "program": "dft", "energy_above_hull_meV_per_atom": 0, "magnetic_order": "none"}, "notes_on_the_results": {"notes": ["The longitudinal e is largest in size along (x, y, z) = (0.58, 0.58, 0.58), at +0.14 C/m². Of that, −0.02 comes from the electrons with the atoms held, and +0.16 from the atoms' shifts, to which the vibration at 144 cm⁻¹ (67% Se, 16% Hg and 13% Sn, by kinetic energy) gives +0.13.", "A plate's most nearly longitudinal thickness vibration has a coupling k² of up to 0.5%, with the plate's normal along (x, y, z) = (0.60, 0.60, 0.53). Along it, the static permittivity with the cell held is 10.3, and the stiffness against stretching is 43 GPa. A shear thickness vibration's k² is up to 2.0%, with the normal along the lattice's [110]. Its motion is along (x, y, z) = (0.00, 0.00, 1.00), with an e of 0.14 C/m² in size and a stiffness at zero field of 12.1 GPa. The static permittivity along that normal is 9.2.", "In a film that its substrate holds in the plane, the transverse coefficient e₃₁,f, which is the charge on its faces for a stretch in the plane, is up to 0.19 C/m² in size, with the film's normal along (x, y, z) = (0.53, 0.75, 0.40). With that normal, e₃₁,f is −0.19 C/m² for a stretch along (x, y, z) = (−0.46, −0.14, 0.88), against −0.05 for one across that. Of the −0.19, +0.07 comes from the electrons with the atoms held, and −0.26 from the atoms' shifts, to which the vibration at 79 cm⁻¹ (61% K, 26% Se and 12% Sn, by kinetic energy) gives −0.16. The harvesting figure e₃₁,f²/ε is up to 0.39 GPa, with the normal along (x, y, z) = (0.51, 0.77, 0.38), where the film's relative permittivity is 9.9.", "In size, the largest longitudinal d is 5.4 pC/N, along (x, y, z) = (0.58, 0.58, 0.58). The largest voltage coefficient g of a plate with electrodes on its faces, which is d over the free crystal's permittivity, both along its normal, is 58.3 mV m/N, along (x, y, z) = (0.60, 0.60, 0.53). The largest shear coefficient of any cut is 11.6 pC/N in size, with the field along a, and the shear in the plane normal to the field. The crystal isn't polar, so an equal pressure on all sides gives no polarisation."]}, "run_times": {"this_property": ["r²SCAN+rVV10 finite-difference Γ-point phonons with their ground state (8 atoms, 4×4×4 k-mesh): 25 s on 16 vCPUs (AMD EPYC).", "r²SCAN DFPT permittivity and Born charges with their ground state (8 atoms, 4×4×4 k-mesh, further k-points of its own for the field's response): 21 s on 4 vCPUs (Intel Xeon 6975P-C).", "r²SCAN+rVV10 single point with Berry-phase polarisation, 5 runs (8 atoms, 5×5×5 k-mesh): 14 to 22 s each on 4 vCPUs (AMD EPYC), summing to 88 s.", "Together these used 14 vCPU-minutes."]}}